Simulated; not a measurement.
{"formula": "Rb2RhF8", "space_group": "C2/m", "property": "band gap", "method": {"name": "HSE06, without phonons or spin–orbit coupling", "program": "dft", "known_error": "In our one test on a magnet of a 4d or 5d metal HSE06's gap was about 2 eV wider than the measured one, and in 44 magnetic insulators of 3d metals it missed by 0.7 eV on average."}, "notes": ["Whether the gap is direct is judged in the zone of the magnetic cell, which is twice as large as the crystal's primitive cell and folds its bands.", "The remaining notes are on the crystal's structure and ground state.", "r²SCAN can choose the wrong magnetic order, or give one to a crystal that really has none."], "caution": "The crystal's structure or ground state is in some doubt; see the notes after the results.", "structure": {"cell": {"a": 11.535, "b": 8.257, "c": 5.07, "beta": 114.02}, "sites": [["Rb", "4i", 0.3282, 0, 0.6998], ["Rh", "2a", 0, 0, 0], ["F", "4i", 0.094, 0, 0.7831], ["F", "4i", 0.4329, 0, 0.3017], ["F", "8j", 0.1092, 0.1599, 0.2394]], "relaxed_in": "r²SCAN", "starting_structure": "a calculated one from the Alexandria database"}, "values": {"band_gap_eV": 2.12, "gap_type": "direct", "least_direct_gap_eV": 2.12}, "ground_state": {"method": "r²SCAN", "program": "dft", "energy_above_hull_meV_per_atom": 40, "band_gap_eV": 0.48, "magnetic_order": "ferrimagnetic", "kind_of_order_is_decided_in_this_method": false}, "notes_on_the_results": {"notes": ["Both edges belong to the minority spin.", "The remaining notes are on the crystal's structure and ground state.", "The magnetic order is undecided, since the lowest states are too close to rank with confidence.", "The ground state leaves out spin–orbit coupling, which is strong on Rh, and can change or remove the moments, and with them the order and any gap."]}, "run_times": {"this_property": ["HSE06 single point with band energies (22 atoms, 18 k-points, bands at 8 k-points, spin-polarised): 4.4 min on 16 vCPUs (Intel Xeon).", "PBEsol+U single point (22 atoms, 8 k-points, spin-polarised): 19 s on 4 vCPUs (Intel Xeon).", "PBEsol+U single point, 5 runs (22 atoms, 8 k-points, spin-polarised): 6 to 15 s each on 16 vCPUs (Intel Xeon), summing to 44 s.", "PBEsol+U search for the lowest filling of the orbitals (22 atoms, 8 k-points, spin-polarised, light settings): 92 s on 4 vCPUs (Intel Xeon).", "HSE06 single point with band energies (22 atoms, 18 k-points, bands at 8 k-points, spin-polarised): 18 min on 16 vCPUs (Intel Xeon).", "Together these used 6.3 vCPU-hours."]}}